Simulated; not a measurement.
{"pair": "Ne–Zn", "atomic_numbers": [10, 30], "series": ["Short-range repulsion between Ne and another atom", "Short-range repulsion between Zn and another atom"], "about": "The energy of two neutral atoms as they're pushed together, over that of the separate atoms in the same method. It sets how an ion scatters and slows in plasma etching, sputtering and implantation. Each value is that of the lowest electronic state found with the nuclei at rest. A real collision can be too fast to stay in that state, and can eject electrons, and in a solid the neighbours change the last few eV.", "method": "All-electron calculations in PySCF, spin-unrestricted, with scalar relativity (spin-free X2C), Gaussian nuclei, density fitting and no spin–orbit coupling. The basis is Dyall's uncontracted all-electron triple-zeta one, to which we added even-tempered diffuse functions, and d and f functions in its gaps. It has no counterpoise correction. Of the functionals, r²SCAN is the main one, and only ωB97M-V has a term for dispersion.", "search": "At each distance r²SCAN searched the spins and the numbers of filled σ, π, δ and φ orbitals, in the like double-zeta basis, with real orbitals and the symmetry C2v. It moved one electron at a time, tried the neighbouring distances' configurations and orbitals, and tried opposite spins on the two atoms. The other methods ranked up to twelve of its configurations within 2 eV of its lowest, in that basis. Its own lowest few and each of theirs were then run in the triple-zeta basis, where each method gives its lowest. They all start from r²SCAN's orbitals, so they can miss a state that it puts higher or lacks, as where Hartree–Fock would part the two spins further, or slide into another of the same symmetry. No solution's stability was tested, so one may be a saddle point, and too high. For each free atom, up to eight within 2 eV were run in every method. A d-block atom was also run from every high-spin filling of its s and d orbitals, and of their hybrids. Under about 100 eV, Hartree–Fock then made a like search of its own for the pair, and gives the lower of its two results. MP2 and CCSD(T) weren't run on that search's states.", "correlated_methods": "CCSD(T) is unrestricted MP2 in the triple-zeta basis, plus the difference between CCSD(T) and MP2 in the double-zeta one, without its highest empty orbitals. For the pair it's the lowest over the configurations that are lowest in r²SCAN, ωB97M-V or MP2. A run with an amplitude over 0.6 has broken down, and isn't counted, for the pair or for an atom. CCSD(T) also needs the same Hartree–Fock determinant in both bases. So under 100 eV it isn't given where a jump in the difference between their MP2 correlation energies suggests otherwise, as at about 0.2% of points. MP2 and CCSD(T) correlate the outer 28 of the 40 electrons, and are given only at distances where a gap still lies between those and the rest. In MP2 tests of four heavy pairs that freeze shallow shells, that raised the repulsion by up to 4% at 20 to 110 eV, and by up to 16% at a few eV.", "formulas": "ZBL, Kr–C and Molière aren't calculations of this pair. They're the general screened Coulomb formulas that simulators of sputtering and implantation use, with the last two on Firsov's screening length, as in SDTrimSP's manual (Mutzke et al., report IPP 2019-02).", "numerical_checks": "A sample of 89 pairs was searched again, about twice as widely. Atoms with open d shells are the hardest to search, and there is one such atom in 39 of those pairs, and two in 14. Of the sample's 1845 distances, the second search was over 0.05 eV lower at 5 (at worst by 0.08 eV, for Mg–La at 2.2 Å, or 4% of its energy of 2.11 eV), and the first at 4 (at worst by 0.12 eV, for Br–Zr at 2 Å, or 7.1% of its energy of -1.67 eV). At 24 test geometries of 12 pairs, a much finer grid, exact integrals on the same density, and dropping fewer nearly dependent functions each moved r²SCAN's repulsion by at most 0.004 eV, and at most 0.7%.", "lab_check": "This sort of pair hasn't been checked against measurements, which we have only for pairs of noble gases. Pairs of noble gases missed our check against 26 curves of 14 pairs, which were fitted to the scattering of fast beams between 1954 and 1974, and mostly come from one review (Leonas, Sov. Phys. Usp. 15, 266 (1973)). At the middles of those curves, from 0.4 to 78 eV, r²SCAN's closest approach is off by a mean 5.4% (the mark was 5%, the signed mean is +3.7% and the worst 13%), CCSD(T)'s by 5.4% and the ZBL formula's by 9.7%. In its changes between pairs, of a mean 0.61 Å, r²SCAN is off by 21% (the mark was a third), with the right sign in 219 of the 222 over 0.1 Å.", "free_atoms_in_r²SCAN": {"Ne": {"spin": 0, "highest_filled_level_eV": -13.97}, "Zn": {"spin": 0, "highest_filled_level_eV": -6.22}}, "energies_eV": [{"distance_Å": 0.15, "r²SCAN": 10105.0, "LDA": 10095.4, "PBE0": 10103.5, "ωB97M-V": 10106.8, "Hartree–Fock": 10104.5, "MP2": 10109.1, "CCSD(T)": 10107.4, "ZBL": 10166.8, "Kr–C": 10291.5, "Molière": 9869.8}, {"distance_Å": 0.2, "r²SCAN": 5764.2, "LDA": 5755.9, "PBE0": 5762.7, "ωB97M-V": 5765.6, "Hartree–Fock": 5761.9, "MP2": 5766.5, "CCSD(T)": 5764.8, "ZBL": 5866.0, "Kr–C": 5991.2, "Molière": 5783.3}, {"distance_Å": 0.25, "r²SCAN": 3661.0, "LDA": 3653.0, "PBE0": 3659.5, "ωB97M-V": 3662.4, "Hartree–Fock": 3659.2, "MP2": 3663.5, "CCSD(T)": 3661.8, "ZBL": 3674.4, "Kr–C": 3802.7, "Molière": 3723.5}, {"distance_Å": 0.3, "r²SCAN": 2439.5, "LDA": 2432.6, "PBE0": 2438.6, "ωB97M-V": 2440.7, "Hartree–Fock": 2440.2, "MP2": 2442.5, "CCSD(T)": 2441.4, "ZBL": 2432.1, "Kr–C": 2552.5, "Molière": 2556.3}, {"distance_Å": 0.35, "r²SCAN": 1640.0, "LDA": 1634.6, "PBE0": 1639.1, "ωB97M-V": 1640.8, "Hartree–Fock": 1639.1, "MP2": 1641.8, "CCSD(T)": 1640.7, "ZBL": 1676.7, "Kr–C": 1782.0, "Molière": 1837.1}, {"distance_Å": 0.4, "r²SCAN": 1133.3, "LDA": 1128.9, "PBE0": 1132.8, "ωB97M-V": 1134.1, "Hartree–Fock": 1132.8, "MP2": 1134.9, "CCSD(T)": 1134.0, "ZBL": 1193.2, "Kr–C": 1281.4, "Molière": 1365.1}, {"distance_Å": 0.45, "r²SCAN": 806.9, "LDA": 802.9, "PBE0": 806.6, "ωB97M-V": 807.6, "Hartree–Fock": 807.3, "MP2": 808.3, "CCSD(T)": 807.8, "ZBL": 871.2, "Kr–C": 943.2, "Molière": 1039.9}, {"distance_Å": 0.5, "r²SCAN": 590.2, "LDA": 586.4, "PBE0": 590.0, "ωB97M-V": 590.9, "Hartree–Fock": 591.4, "MP2": 591.5, "CCSD(T)": 591.2, "ZBL": 649.7, "Kr–C": 707.7, "Molière": 807.1}, {"distance_Å": 0.6, "r²SCAN": 336.8, "LDA": 333.8, "PBE0": 336.6, "ωB97M-V": 337.5, "Hartree–Fock": 337.3, "MP2": 338.2, "CCSD(T)": 337.9, "ZBL": 380.0, "Kr–C": 417.2, "Molière": 506.0}, {"distance_Å": 0.7, "r²SCAN": 204.8, "LDA": 202.5, "PBE0": 204.6, "ωB97M-V": 205.6, "Hartree–Fock": 205.3, "MP2": 206.4, "CCSD(T)": 205.9, "ZBL": 234.0, "Kr–C": 258.3, "Molière": 329.0}, {"distance_Å": 0.8, "r²SCAN": 128.3, "LDA": 126.2, "PBE0": 128.4, "ωB97M-V": 129.0, "Hartree–Fock": 129.8, "MP2": 129.4, "CCSD(T)": 129.5, "ZBL": 149.8, "Kr–C": 166.0, "Molière": 219.2}, {"distance_Å": 0.9, "r²SCAN": 78.83, "LDA": 76.83, "PBE0": 78.87, "ωB97M-V": 79.25, "Hartree–Fock": 80.58, "MP2": 79.07, "CCSD(T)": 79.4, "ZBL": 98.71, "Kr–C": 109.9, "Molière": 148.6}, {"distance_Å": 1.0, "r²SCAN": 47.82, "LDA": 46.33, "PBE0": 47.94, "ωB97M-V": 48.2, "Hartree–Fock": 49.04, "MP2": 47.97, "CCSD(T)": 48.22, "ZBL": 66.62, "Kr–C": 74.52, "Molière": 102.1}, {"distance_Å": 1.1, "r²SCAN": 29.18, "LDA": 28.07, "PBE0": 29.34, "ωB97M-V": 29.52, "Hartree–Fock": 30.01, "MP2": 29.34, "CCSD(T)": 29.48, "ZBL": 45.86, "Kr–C": 51.47, "Molière": 70.84}, {"distance_Å": 1.2, "r²SCAN": 18.07, "LDA": 17.22, "PBE0": 18.25, "ωB97M-V": 18.37, "Hartree–Fock": 18.66, "MP2": 18.25, "CCSD(T)": 18.32, "ZBL": 32.11, "Kr–C": 36.07, "Molière": 49.58}, {"distance_Å": 1.3, "r²SCAN": 11.43, "LDA": 10.76, "PBE0": 11.61, "ωB97M-V": 11.69, "Hartree–Fock": 11.88, "MP2": 11.63, "CCSD(T)": 11.64, "ZBL": 22.82, "Kr–C": 25.58, "Molière": 34.95}, {"distance_Å": 1.4, "r²SCAN": 7.411, "LDA": 6.88, "PBE0": 7.591, "ωB97M-V": 7.633, "Hartree–Fock": 7.796, "MP2": 7.618, "CCSD(T)": 7.608, "ZBL": 16.44, "Kr–C": 18.32, "Molière": 24.78}, {"distance_Å": 1.5, "r²SCAN": 4.936, "LDA": 4.5, "PBE0": 5.106, "ωB97M-V": 5.124, "Hartree–Fock": 5.289, "MP2": 5.146, "CCSD(T)": 5.121, "ZBL": 12.0, "Kr–C": 13.22, "Molière": 17.66}, {"distance_Å": 1.6, "r²SCAN": 3.374, "LDA": 3.008, "PBE0": 3.531, "ωB97M-V": 3.533, "Hartree–Fock": 3.714, "MP2": 3.58, "CCSD(T)": 3.551, "ZBL": 8.857, "Kr–C": 9.604, "Molière": 12.65}, {"distance_Å": 1.8, "r²SCAN": 1.684, "LDA": 1.408, "PBE0": 1.809, "ωB97M-V": 1.794, "Hartree–Fock": 2.006, "MP2": 1.862, "CCSD(T)": 1.84, "ZBL": 4.981, "Kr–C": 5.145, "Molière": 6.556}, {"distance_Å": 2.0, "r²SCAN": 0.892, "LDA": 0.673, "PBE0": 0.982, "ωB97M-V": 0.962, "Hartree–Fock": 1.18, "MP2": 1.026, "CCSD(T)": 1.017, "ZBL": 2.908, "Kr–C": 2.8, "Molière": 3.441}, {"distance_Å": 2.2, "r²SCAN": 0.485, "LDA": 0.31, "PBE0": 0.544, "ωB97M-V": 0.525, "Hartree–Fock": 0.723, "MP2": 0.575, "CCSD(T)": 0.575, "ZBL": 1.752, "Kr–C": 1.541, "Molière": 1.824}, {"distance_Å": 2.4, "r²SCAN": 0.263, "LDA": 0.126, "PBE0": 0.3, "ωB97M-V": 0.284, "Hartree–Fock": 0.449, "MP2": 0.319, "CCSD(T)": 0.325, "ZBL": 1.084, "Kr–C": 0.856, "Molière": 0.975}, {"distance_Å": 2.6, "r²SCAN": 0.14, "LDA": 0.035, "PBE0": 0.162, "ωB97M-V": 0.148, "Hartree–Fock": 0.278, "MP2": 0.172, "CCSD(T)": 0.18, "ZBL": 0.685, "Kr–C": 0.479, "Molière": 0.525}, {"distance_Å": 2.8, "r²SCAN": 0.072, "LDA": -0.007, "PBE0": 0.084, "ωB97M-V": 0.073, "Hartree–Fock": 0.171, "MP2": 0.088, "CCSD(T)": 0.096, "ZBL": 0.44, "Kr–C": 0.27, "Molière": 0.284}, {"distance_Å": 3.0, "r²SCAN": 0.035, "LDA": -0.023, "PBE0": 0.04, "ωB97M-V": 0.032, "Hartree–Fock": 0.105, "MP2": 0.042, "CCSD(T)": 0.049, "ZBL": 0.287, "Kr–C": 0.153, "Molière": 0.155}], "closest_approach": {"about": "The turning point of a head-on collision with that energy in the centre-of-mass frame, by interpolating each method's energies.", "values": [{"energy_eV": 1, "distance_Å": {"r²SCAN": 1.963, "LDA": 1.893, "PBE0": 1.994, "ωB97M-V": 1.987, "Hartree–Fock": 2.066, "MP2": 2.009, "CCSD(T)": 2.006, "ZBL": 2.434, "Kr–C": 2.347, "Molière": 2.392}, "formulas'_errors_in_%_of_r²SCAN's_distance": {"ZBL": 24.0, "Kr–C": 19.6, "Molière": 21.8}, "of_the_methods_but_Hartree–Fock": {"spread_in_%_of_r²SCAN's_distance": 5.9, "against_ZBL": "all stop the atoms closer together"}}, {"energy_eV": 3, "distance_Å": {"r²SCAN": 1.632, "LDA": 1.601, "PBE0": 1.647, "ωB97M-V": 1.646, "Hartree–Fock": 1.666, "MP2": 1.652, "CCSD(T)": 1.649, "ZBL": 1.988, "Kr–C": 1.977, "Molière": 2.043}, "formulas'_errors_in_%_of_r²SCAN's_distance": {"ZBL": 21.8, "Kr–C": 21.1, "Molière": 25.2}, "of_the_methods_but_Hartree–Fock": {"spread_in_%_of_r²SCAN's_distance": 3.1, "against_ZBL": "all stop the atoms closer together"}}, {"energy_eV": 10, "distance_Å": {"r²SCAN": 1.33, "LDA": 1.316, "PBE0": 1.334, "ωB97M-V": 1.336, "Hartree–Fock": 1.34, "MP2": 1.335, "CCSD(T)": 1.335, "ZBL": 1.56, "Kr–C": 1.587, "Molière": 1.671}, "formulas'_errors_in_%_of_r²SCAN's_distance": {"ZBL": 17.2, "Kr–C": 19.3, "Molière": 25.6}, "of_the_methods_but_Hartree–Fock": {"spread_in_%_of_r²SCAN's_distance": 1.5, "against_ZBL": "all stop the atoms closer together"}}, {"energy_eV": 30, "distance_Å": {"r²SCAN": 1.094, "LDA": 1.087, "PBE0": 1.095, "ωB97M-V": 1.097, "Hartree–Fock": 1.1, "MP2": 1.095, "CCSD(T)": 1.096, "ZBL": 1.22, "Kr–C": 1.253, "Molière": 1.344}, "formulas'_errors_in_%_of_r²SCAN's_distance": {"ZBL": 11.4, "Kr–C": 14.5, "Molière": 22.8}, "of_the_methods_but_Hartree–Fock": {"spread_in_%_of_r²SCAN's_distance": 0.9, "against_ZBL": "all stop the atoms closer together"}}, {"energy_eV": 100, "distance_Å": {"r²SCAN": 0.852, "LDA": 0.847, "PBE0": 0.852, "ωB97M-V": 0.853, "Hartree–Fock": 0.855, "MP2": 0.853, "CCSD(T)": 0.853, "ZBL": 0.897, "Kr–C": 0.924, "Molière": 1.006}, "formulas'_errors_in_%_of_r²SCAN's_distance": {"ZBL": 5.3, "Kr–C": 8.5, "Molière": 18.1}, "of_the_methods_but_Hartree–Fock": {"spread_in_%_of_r²SCAN's_distance": 0.7, "against_ZBL": "all stop the atoms closer together"}}, {"energy_eV": 300, "distance_Å": {"r²SCAN": 0.622, "LDA": 0.621, "PBE0": 0.622, "ωB97M-V": 0.623, "Hartree–Fock": 0.623, "MP2": 0.623, "CCSD(T)": 0.623, "ZBL": 0.648, "Kr–C": 0.668, "Molière": 0.722}, "formulas'_errors_in_%_of_r²SCAN's_distance": {"ZBL": 4.1, "Kr–C": 7.3, "Molière": 16.1}, "of_the_methods_but_Hartree–Fock": {"spread_in_%_of_r²SCAN's_distance": 0.5, "against_ZBL": "all stop the atoms closer together"}}, {"energy_eV": 1000, "distance_Å": {"r²SCAN": 0.4179, "LDA": 0.4173, "PBE0": 0.4179, "ωB97M-V": 0.4181, "Hartree–Fock": 0.4179, "MP2": 0.4182, "CCSD(T)": 0.4181, "ZBL": 0.4276, "Kr–C": 0.4402, "Molière": 0.4575}, "formulas'_errors_in_%_of_r²SCAN's_distance": {"ZBL": 2.3, "Kr–C": 5.3, "Molière": 9.5}, "of_the_methods_but_Hartree–Fock": {"spread_in_%_of_r²SCAN's_distance": 0.2, "against_ZBL": "all stop the atoms closer together"}}, {"energy_eV": 3000, "distance_Å": {"r²SCAN": 0.2741, "LDA": 0.2738, "PBE0": 0.2741, "ωB97M-V": 0.2742, "Hartree–Fock": 0.2741, "MP2": 0.2743, "CCSD(T)": 0.2742, "ZBL": 0.2739, "Kr–C": 0.279, "Molière": 0.2778}, "formulas'_errors_in_%_of_r²SCAN's_distance": {"ZBL": -0.1, "Kr–C": 1.8, "Molière": 1.4}, "of_the_methods_but_Hartree–Fock": {"spread_in_%_of_r²SCAN's_distance": 0.2, "against_ZBL": "they disagree on the sign"}}]}, "momentum_transfer_cross_section": {"about": "The classical scattering integral of 1 − cos θ over the impact area, at that energy in the centre-of-mass frame, by our own quadrature. A calculated curve counts only where it's positive, so the pair's attraction is left out. The nuclear stopping is the energy that the moving atom loses to one at rest, integrated over the impact area, and so is that area times half its loss in a head-on collision. It's for the elements' mean masses, and leaves out electronic stopping.", "values": [{"energy_eV": 100, "area_Å²": {"r²SCAN": 2.67, "LDA": 2.64, "PBE0": 2.67, "ωB97M-V": 2.67, "Hartree–Fock": 2.69, "MP2": 2.67, "CCSD(T)": 2.67, "ZBL": 3.07, "Kr–C": 3.27, "Molière": 3.84}, "formulas'_errors_in_%_of_r²SCAN's_area": {"ZBL": 15.3, "Kr–C": 22.5, "Molière": 44.0}, "nuclear_stopping": {"Ne on Zn": {"energy_in_the_laboratory_eV": 131, "eV_Å²": {"r²SCAN": 126.0, "ZBL": 145.0}}, "Zn on Ne": {"energy_in_the_laboratory_eV": 424, "eV_Å²": {"r²SCAN": 408.0, "ZBL": 470.0}}}}, {"energy_eV": 300, "area_Å²": {"r²SCAN": 1.54, "LDA": 1.53, "PBE0": 1.54, "ωB97M-V": 1.54, "Hartree–Fock": 1.54, "MP2": 1.55, "CCSD(T)": 1.55, "ZBL": 1.67, "Kr–C": 1.77, "Molière": 2.1}, "formulas'_errors_in_%_of_r²SCAN's_area": {"ZBL": 8.2, "Kr–C": 15.1, "Molière": 36.4}, "nuclear_stopping": {"Ne on Zn": {"energy_in_the_laboratory_eV": 393, "eV_Å²": {"r²SCAN": 218.0, "ZBL": 236.0}}, "Zn on Ne": {"energy_in_the_laboratory_eV": 1272, "eV_Å²": {"r²SCAN": 706.0, "ZBL": 764.0}}}}, {"energy_eV": 1000, "area_Å²": {"r²SCAN": 0.721, "LDA": 0.718, "PBE0": 0.721, "ωB97M-V": 0.722, "Hartree–Fock": 0.721, "MP2": 0.722, "CCSD(T)": 0.722, "ZBL": 0.766, "Kr–C": 0.814, "Molière": 0.918}, "formulas'_errors_in_%_of_r²SCAN's_area": {"ZBL": 6.2, "Kr–C": 12.9, "Molière": 27.3}, "nuclear_stopping": {"Ne on Zn": {"energy_in_the_laboratory_eV": 1309, "eV_Å²": {"r²SCAN": 340.0, "ZBL": 361.0}}, "Zn on Ne": {"energy_in_the_laboratory_eV": 4240, "eV_Å²": {"r²SCAN": 1100.0, "ZBL": 1170.0}}}}, {"energy_eV": 3000, "area_Å²": {"r²SCAN": 0.33, "LDA": 0.33, "PBE0": 0.33, "ωB97M-V": 0.331, "Hartree–Fock": 0.33, "MP2": 0.331, "CCSD(T)": 0.331, "ZBL": 0.336, "Kr–C": 0.353, "Molière": 0.366}, "formulas'_errors_in_%_of_r²SCAN's_area": {"ZBL": 1.5, "Kr–C": 6.7, "Molière": 10.6}, "nuclear_stopping": {"Ne on Zn": {"energy_in_the_laboratory_eV": 3926, "eV_Å²": {"r²SCAN": 468.0, "ZBL": 475.0}}, "Zn on Ne": {"energy_in_the_laboratory_eV": 12720, "eV_Å²": {"r²SCAN": 1510.0, "ZBL": 1540.0}}}}]}, "electronic_states": {"about": "In r²SCAN. The screening is the energy as a share of the bare nuclei's repulsion. The spin is the excess of electrons with one spin over those with the other, or 2S. Where S² is well over S(S + 1), the determinant mixes several spin states, and its spin needn't be the true ground state's. Other methods' spins are given where their lowest configuration's differs. A dipole is positive if the second atom's end is. The next configuration's energy is over the lowest's, and is given only where one that was run lies within 1 eV. It has to differ in its numbers of σ, π, δ or φ electrons, or of doubly filled orbitals.", "values": [{"distance_Å": 0.15, "screening": 0.351, "electrons": "18 σ, 18 π, 4 δ", "spin": 2, "S²": 2.0, "highest_filled_level_eV": -2.51, "dipole_D": -4.55, "starts_tried": 12}, {"distance_Å": 0.2, "screening": 0.267, "electrons": "18 σ, 18 π, 4 δ", "spin": 2, "S²": 2.0, "highest_filled_level_eV": -2.92, "dipole_D": -4.18, "starts_tried": 14}, {"distance_Å": 0.25, "screening": 0.212, "electrons": "18 σ, 18 π, 4 δ", "spin": 2, "S²": 2.01, "highest_filled_level_eV": -3.07, "dipole_D": -3.61, "starts_tried": 15}, {"distance_Å": 0.3, "screening": 0.169, "electrons": "20 σ, 16 π, 4 δ", "spin": 0, "S²": 0.0, "highest_filled_level_eV": -4.92, "dipole_D": 0.36, "starts_tried": 6}, {"distance_Å": 0.35, "screening": 0.133, "electrons": "20 σ, 16 π, 4 δ", "spin": 0, "S²": 0.0, "highest_filled_level_eV": -4.57, "dipole_D": 1.16, "starts_tried": 6}, {"distance_Å": 0.4, "screening": 0.105, "electrons": "20 σ, 16 π, 4 δ", "spin": 0, "S²": 0.0, "highest_filled_level_eV": -4.18, "dipole_D": 1.75, "starts_tried": 6}, {"distance_Å": 0.45, "screening": 0.0841, "electrons": "20 σ, 16 π, 4 δ", "spin": 0, "S²": 0.0, "highest_filled_level_eV": -3.81, "dipole_D": 2.24, "starts_tried": 9}, {"distance_Å": 0.5, "screening": 0.0683, "electrons": "20 σ, 16 π, 4 δ", "spin": 0, "S²": 0.0, "highest_filled_level_eV": -3.51, "dipole_D": 2.68, "next_configuration_eV": 0.78, "starts_tried": 9}, {"distance_Å": 0.6, "screening": 0.0468, "electrons": "19 σ, 17 π, 4 δ", "spin": 2, "S²": 2.0, "highest_filled_level_eV": -3.54, "dipole_D": 1.75, "next_configuration_eV": 0.26, "starts_tried": 12}, {"distance_Å": 0.7, "screening": 0.0332, "electrons": "18 σ, 18 π, 4 δ", "spin": 2, "S²": 2.01, "highest_filled_level_eV": -3.25, "dipole_D": -2.18, "next_configuration_eV": 0.53, "starts_tried": 12}, {"distance_Å": 0.8, "screening": 0.0238, "electrons": "19 σ, 17 π, 4 δ", "spin": 2, "S²": 2.0, "highest_filled_level_eV": -2.94, "dipole_D": -3.61, "next_configuration_eV": 0.42, "starts_tried": 13}, {"distance_Å": 0.9, "screening": 0.0164, "electrons": "20 σ, 16 π, 4 δ", "spin": 0, "S²": 0.0, "highest_filled_level_eV": -3.14, "dipole_D": -4.02, "spin_in_other_methods": {"Hartree–Fock": 2}, "next_configuration_eV": 0.52, "starts_tried": 9}, {"distance_Å": 1.0, "screening": 0.0111, "electrons": "20 σ, 16 π, 4 δ", "spin": 0, "S²": 0.0, "highest_filled_level_eV": -3.53, "dipole_D": -4.48, "starts_tried": 9}, {"distance_Å": 1.1, "screening": 0.00743, "electrons": "20 σ, 16 π, 4 δ", "spin": 0, "S²": 0.0, "highest_filled_level_eV": -3.86, "dipole_D": -4.42, "starts_tried": 8}, {"distance_Å": 1.2, "screening": 0.00502, "electrons": "20 σ, 16 π, 4 δ", "spin": 0, "S²": 0.0, "highest_filled_level_eV": -4.14, "dipole_D": -4.22, "starts_tried": 8}, {"distance_Å": 1.3, "screening": 0.00344, "electrons": "20 σ, 16 π, 4 δ", "spin": 0, "S²": 0.0, "highest_filled_level_eV": -4.38, "dipole_D": -3.95, "starts_tried": 7}, {"distance_Å": 1.4, "screening": 0.0024, "electrons": "20 σ, 16 π, 4 δ", "spin": 0, "S²": 0.0, "highest_filled_level_eV": -4.59, "dipole_D": -3.66, "starts_tried": 7}, {"distance_Å": 1.5, "screening": 0.00171, "electrons": "20 σ, 16 π, 4 δ", "spin": 0, "S²": 0.0, "highest_filled_level_eV": -4.79, "dipole_D": -3.35, "starts_tried": 7}, {"distance_Å": 1.6, "screening": 0.00125, "electrons": "20 σ, 16 π, 4 δ", "spin": 0, "S²": 0.0, "highest_filled_level_eV": -4.96, "dipole_D": -3.03, "starts_tried": 6}, {"distance_Å": 1.8, "screening": 0.000702, "electrons": "20 σ, 16 π, 4 δ", "spin": 0, "S²": 0.0, "highest_filled_level_eV": -5.28, "dipole_D": -2.38, "starts_tried": 5}, {"distance_Å": 2.0, "screening": 0.000413, "electrons": "20 σ, 16 π, 4 δ", "spin": 0, "S²": 0.0, "highest_filled_level_eV": -5.54, "dipole_D": -1.78, "starts_tried": 5}, {"distance_Å": 2.2, "screening": 0.000247, "electrons": "20 σ, 16 π, 4 δ", "spin": 0, "S²": 0.0, "highest_filled_level_eV": -5.75, "dipole_D": -1.28, "starts_tried": 5}, {"distance_Å": 2.4, "screening": 0.000146, "electrons": "20 σ, 16 π, 4 δ", "spin": 0, "S²": 0.0, "highest_filled_level_eV": -5.9, "dipole_D": -0.89, "starts_tried": 5}, {"distance_Å": 2.6, "screening": 8.45e-05, "electrons": "20 σ, 16 π, 4 δ", "spin": 0, "S²": 0.0, "highest_filled_level_eV": -6.01, "dipole_D": -0.6, "starts_tried": 5}, {"distance_Å": 2.8, "screening": 4.68e-05, "electrons": "20 σ, 16 π, 4 δ", "spin": 0, "S²": 0.0, "highest_filled_level_eV": -6.09, "dipole_D": -0.39, "starts_tried": 5}, {"distance_Å": 3.0, "screening": 2.42e-05, "electrons": "20 σ, 16 π, 4 δ", "spin": 0, "S²": 0.0, "highest_filled_level_eV": -6.14, "dipole_D": -0.25, "starts_tried": 5}]}, "convergence_with_the_basis": [{"distance_Å": 0.3, "r²SCAN_eV": {"double_zeta": 2474.9, "triple_zeta": 2439.5, "quadruple_zeta": 2437.6}, "triple_over_quadruple_in_%": 0.1}, {"distance_Å": 0.6, "r²SCAN_eV": {"double_zeta": 341.9, "triple_zeta": 336.8, "quadruple_zeta": 336.3}, "triple_over_quadruple_in_%": 0.1}, {"distance_Å": 1.1, "r²SCAN_eV": {"double_zeta": 29.36, "triple_zeta": 29.18, "quadruple_zeta": 29.16}, "triple_over_quadruple_in_%": 0.1}, {"distance_Å": 1.6, "r²SCAN_eV": {"double_zeta": 3.419, "triple_zeta": 3.374, "quadruple_zeta": 3.37}, "triple_over_quadruple_in_%": 0.1}], "against_VASP": {"about": "How close VASP's PAW files can come. These are other runs than those above: r²SCAN without spin and with Fermi smearing of 0.3 eV, for the pair and its atoms, so that both codes treat spin and occupations alike. The values are free energies. VASP had its PBE-made files, a cubic box of 11 Å and the stated cutoff. Its error is against PySCF with all electrons, and includes those of its frozen cores, its overlapping spheres, its cutoff and its box, and that of PySCF's basis. The box's reached 3.5% in tests with Cs, at 3 eV. VASP's error is given as a percentage only where the all-electron repulsion is over 3 eV. A null is a run that didn't converge or finish, as VASP's may not where its spheres overlap far.", "values": [{"distance_Å": 0.7, "all_electrons_eV": 204.8, "VASP_eV": {"Ne and Zn at 400 eV": 226.2, "Ne_GW and Zn_sv_GW at 900 eV": 299.2}, "error_in_%": {"Ne and Zn at 400 eV": 10.5, "Ne_GW and Zn_sv_GW at 900 eV": 46.1}}, {"distance_Å": 0.8, "all_electrons_eV": 128.2, "VASP_eV": {"Ne and Zn at 400 eV": 133.7, "Ne_GW and Zn_sv_GW at 900 eV": 160.7}, "error_in_%": {"Ne and Zn at 400 eV": 4.4, "Ne_GW and Zn_sv_GW at 900 eV": 25.4}}, {"distance_Å": 0.9, "all_electrons_eV": 78.68, "VASP_eV": {"Ne and Zn at 400 eV": 78.9, "Ne_GW and Zn_sv_GW at 900 eV": 88.13}, "error_in_%": {"Ne and Zn at 400 eV": 0.3, "Ne_GW and Zn_sv_GW at 900 eV": 12.0}}, {"distance_Å": 1.0, "all_electrons_eV": 47.78, "VASP_eV": {"Ne and Zn at 400 eV": 46.97, "Ne_GW and Zn_sv_GW at 900 eV": 50.18}, "error_in_%": {"Ne and Zn at 400 eV": -1.7, "Ne_GW and Zn_sv_GW at 900 eV": 5.0}}, {"distance_Å": 1.1, "all_electrons_eV": 29.16, "VASP_eV": {"Ne and Zn at 400 eV": 28.51, "Ne_GW and Zn_sv_GW at 900 eV": 29.71}, "error_in_%": {"Ne and Zn at 400 eV": -2.2, "Ne_GW and Zn_sv_GW at 900 eV": 1.9}}, {"distance_Å": 1.2, "all_electrons_eV": 18.06, "VASP_eV": {"Ne and Zn at 400 eV": 17.75, "Ne_GW and Zn_sv_GW at 900 eV": 18.23}, "error_in_%": {"Ne and Zn at 400 eV": -1.7, "Ne_GW and Zn_sv_GW at 900 eV": 0.9}}, {"distance_Å": 1.3, "all_electrons_eV": 11.42, "VASP_eV": {"Ne and Zn at 400 eV": 11.39, "Ne_GW and Zn_sv_GW at 900 eV": 11.57}, "error_in_%": {"Ne and Zn at 400 eV": -0.3, "Ne_GW and Zn_sv_GW at 900 eV": 1.3}}, {"distance_Å": 1.4, "all_electrons_eV": 7.408, "VASP_eV": {"Ne and Zn at 400 eV": 7.515, "Ne_GW and Zn_sv_GW at 900 eV": 7.547}, "error_in_%": {"Ne and Zn at 400 eV": 1.5, "Ne_GW and Zn_sv_GW at 900 eV": 1.9}}, {"distance_Å": 1.5, "all_electrons_eV": 4.934, "VASP_eV": {"Ne and Zn at 400 eV": 5.066, "Ne_GW and Zn_sv_GW at 900 eV": 5.03}, "error_in_%": {"Ne and Zn at 400 eV": 2.7, "Ne_GW and Zn_sv_GW at 900 eV": 1.9}}, {"distance_Å": 1.6, "all_electrons_eV": 3.373, "VASP_eV": {"Ne and Zn at 400 eV": 3.477, "Ne_GW and Zn_sv_GW at 900 eV": 3.428}, "error_in_%": {"Ne and Zn at 400 eV": 3.1, "Ne_GW and Zn_sv_GW at 900 eV": 1.6}}, {"distance_Å": 1.8, "all_electrons_eV": 1.683, "VASP_eV": {"Ne and Zn at 400 eV": 1.733, "Ne_GW and Zn_sv_GW at 900 eV": 1.7}}, {"distance_Å": 2.0, "all_electrons_eV": 0.891, "VASP_eV": {"Ne and Zn at 400 eV": 0.908, "Ne_GW and Zn_sv_GW at 900 eV": 0.897}}]}, "run_times": ["a free atom's levels in PySCF, in r²SCAN and then Hartree–Fock, to choose its frozen core, 2 runs (1 atoms): 2 to 3 s each on 16 vCPUs (AMD EPYC).", "all-electron runs of a free atom in PySCF: a search of its configurations in r²SCAN, and then LDA, PBE0, ωB97M-V, Hartree–Fock, MP2 and CCSD(T), 2 runs (1 atoms): 15 to 18 s each on 16 vCPUs (AMD EPYC).", "all-electron runs of the pair at each distance in PySCF: a search of its configurations in r²SCAN, and then LDA, PBE0, ωB97M-V, Hartree–Fock, MP2 and CCSD(T) (2 atoms): 916 s on 16 vCPUs (AMD EPYC).", "a search of the pair's configurations, in all-electron Hartree–Fock in PySCF (2 atoms): 85 s on 16 vCPUs (AMD EPYC).", "all-electron r²SCAN single points without spin in PySCF, of the pair and its atoms (2 atoms): 59 s on 16 vCPUs (Intel Xeon)."]}